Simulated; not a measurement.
{"property": "how strain changes a hop's barrier", "host": "fluorite-type CoSi2", "formula": "CoSi2", "defect": "Pt on a site of Co paired with a vacancy of Co", "symbol": "Pt_Co–v_Co", "method": "Plane-wave PAW DFT, in a supercell of 96 sites with 5×5×5 k-points, Methfessel–Paxton smearing of 0.2 eV and the defect's own symmetry, at 0 K and without vibrations, dispersion or spin–orbit coupling. The starts are the lowest form and the highest saddle of the lowest path for long-range travel that a search with elastic bands had found in r²SCAN, without strain and with an older build. That path keeps the vacancy within 5.2 Å of the guest. PBEsol relaxed the atoms to 0.005 eV/Å without strain, and to 0.01 at each strain of the series. The saddle, to twice those forces, came from a minimum-mode search on 2×2×2 k-points that tested its curvature and order once but not its ends, and was mostly followed by relaxations across that mode and our own Newton steps along it. r²SCAN and RPBE each moved the atoms again, without strain. Each method has its own lattice and elastic constants, and its cutoff's middle is 390 eV in PBEsol, 570 eV in r²SCAN and 390 eV in RPBE. Each relaxed cell was searched for lower electronic states of that symmetry. A strained one starts from the unstrained structure and magnetic order, so another form may come lower under strain. Dipoles come from the stress less the perfect supercell's, averaged over the defect's own symmetry.", "known_error": "This kind missed its check against measurements. The main methods missed five measured migration volumes, all small and four of them in metals, by 93% of their mean size on average, and one in its sign. PBEsol came within 15% on average of ten activation volumes of diffusion in Cu, Ag, Au and Al, but those are mostly the vacancy's formation. Five interstitials' anisotropies at rest in bcc metals came within 4% on average, though four were measured only as one range. No compound or saddle's anisotropy was checked. The k-mesh suits the barrier and the migration volume, in which its error mostly cancels, but is coarse for each state's own relaxation volume and dipole. ", "definitions": "Strain and stress are positive in tension. The conventional cell's a lies along x and its b in the plane of x and y, and tensors are listed as xx, yy, zz, yz, xz and xy. The elastic dipole is minus the formation energy's slope in the strain, with the atoms' chemical potentials fixed. The relaxation volume is that energy's slope in the pressure, where 1 Å³ is 6.24 meV/GPa. It's the crystal's change of volume at a fixed number of sites. An atom's listed neighbours are only its nearest, and may leave out bonds that are over about a tenth longer. So these volumes and the series leave out the new site that a vacancy's atom may take elsewhere, which its formation volume and enthalpy would include. The barrier is the saddle's energy over the lowest form's, which needn't lie beside it, and leaves out the defect's formation. The migration dipole is the saddle's less the mean over the lowest form's orientations, and a positive migration volume means that pressure raises the barrier. Under biaxial strain the crystal is a film on the named plane with a free face, and under uniaxial stress a bar along the named direction with free sides, both by linear elasticity. Slopes are for the printed orientation under each equivalent plane or direction. The series takes at each sign the one that lowers the energy most, as if the defect could turn, and does so for the form and the saddle separately, so it gives the easiest copy of this hop, which needn't be enough for long-range travel. The barrier's slopes hold only while a strain splits the lowest form's orientations by less than kT.", "notes": ["Another path's top lay within 0.15 eV of this saddle, and could come lower under strain."], "host_crystal": {"space_group": "Fm-3m", "a_b_c_Å": {"PBEsol": [5.312, 5.312, 5.312], "r²SCAN": [5.315, 5.315, 5.315], "RPBE": [5.391, 5.391, 5.391]}, "volume_per_atom_Å3": {"PBEsol": 12.49, "r²SCAN": 12.51, "RPBE": 13.05}, "bulk_modulus_GPa": {"PBEsol": 194, "r²SCAN": 197, "RPBE": 171}, "elastic_constants_in_PBEsol_GPa": {"C11": 263, "C12": 160, "C44": 96}}, "lowest_form": {"structure_in_PBEsol": {"point_group_within_0.04_Å": "mm2", "in_words": "One Pt has 8 Si at 2.43 to 2.48 Å, and lies on a site of Co, which in the perfect crystal has 8 neighbours at a mean 2.30 Å. A site of Co, which in the perfect crystal has 8 neighbours at a mean 2.30 Å, is empty, with 8 Si at 2.15 to 2.28 Å from its middle.", "nearest_atoms_Å": ["Pt 1.30 -1.30 0.00", "Si -0.12 0.12 -1.36", "Si -0.12 0.12 1.36", "Si -2.60 2.60 1.31", "Si -2.60 2.60 -1.31", "Si -2.63 -0.01 1.32", "Si 0.01 2.63 1.32", "Si 0.01 2.63 -1.32", "Si -2.63 -0.01 -1.32", "Si 2.78 0.05 1.41", "Si -0.05 -2.78 -1.41", "Si 2.78 0.05 -1.41", "Si -0.05 -2.78 1.41", "Si 2.75 -2.75 1.39", "Si 2.75 -2.75 -1.39"]}, "Bader_charges_and_volumes_in_PBEsol": "Pt -2.19 e and 22.7 Å³; the perfect host's Co -1.17 e and 13.5 Å³; the perfect host's Si +0.58 e and 12.0 Å³", "elastic_dipole_eV": {"PBEsol": [5.3, 5.3, 4.5, 0.0, 0.0, 0.1], "r²SCAN": [5.9, 5.9, 5.8, 0.0, 0.0, 0.2], "RPBE": [4.4, 4.4, 3.6, 0.0, 0.0, 0.0]}, "relaxation_volume_Å3": {"PBEsol": 4.1, "r²SCAN": 4.8, "RPBE": 3.9}}, "saddle": {"structure_in_PBEsol": {"point_group_within_0.04_Å": "1", "in_words": "One Pt has 8 Si at 2.39 to 2.49 Å, and lies on a site of Co, which in the perfect crystal has 8 neighbours at a mean 2.30 Å. One Co lies between the sites, with 4 Si at 2.13 to 2.17 Å. A site of Co, which in the perfect crystal has 8 neighbours at a mean 2.30 Å, is empty, with 4 Si at 2.15 to 2.31 Å and 4 Si at 2.53 to 2.67 Å from its middle. A site of Co, which in the perfect crystal has 8 neighbours at a mean 2.30 Å, is empty, with 1 Si at 1.84 Å and 7 Si at 2.15 to 2.36 Å from its middle. The host's other largest moves are Si by 0.51 Å, Si by 0.31 Å and Si by 0.30 Å.", "nearest_atoms_Å": ["Co 0.65 -1.39 0.46", "Pt -1.96 1.33 -1.06", "Si -0.57 0.38 0.65", "Si -0.90 -2.83 0.30", "Si 2.20 -2.84 0.30", "Si 2.04 0.28 0.39", "Si -0.55 -0.12 -2.37", "Si -0.57 2.77 0.42", "Si 1.98 2.65 2.93", "Si 2.01 0.03 -2.33", "Si 1.95 0.06 3.02", "Si 2.00 -2.66 -2.33", "Si -0.69 2.67 2.98", "Si 2.00 2.72 0.32", "Si -0.69 -2.67 -2.33", "Si -0.67 0.05 3.08", "Si -0.60 2.79 -2.45", "Si -3.43 -0.04 -2.43", "Si -3.40 2.75 -2.44", "Si -3.40 -0.05 0.38"]}, "Bader_charges_and_volumes_in_PBEsol": "Pt -2.22 e and 22.7 Å³; Co -0.79 e and 14.1 Å³", "elastic_dipole_eV": {"PBEsol": [11.4, 15.8, 10.4, 1.8, -0.4, 0.3], "r²SCAN": [12.7, 16.6, 12.7, 1.8, -0.3, 0.4], "RPBE": [10.5, 14.3, 10.4, 1.8, -0.2, 0.3]}, "relaxation_volume_Å3": {"PBEsol": 10.3, "r²SCAN": 11.4, "RPBE": 11.0}}, "hop": {"largest_moves_between_its_ends": "Co by (0.0, 0.0, -2.6) Å", "barrier_eV": {"PBEsol": 2.84, "r²SCAN": 2.97, "RPBE": 2.59}, "migration_dipole_eV": {"PBEsol": [6.4, 10.8, 5.4, 1.8, -0.4, 0.3], "r²SCAN": [6.8, 10.8, 6.9, 1.8, -0.3, 0.4], "RPBE": [6.3, 10.1, 6.2, 1.8, -0.2, 0.3]}, "migration_volume_Å3": {"PBEsol": 6.2, "r²SCAN": 6.6, "RPBE": 7.1}, "slopes_of_the_barrier": {"meV_per_%_of_biaxial_strain": {"(0 0 1)": {"PBEsol": -105, "r²SCAN": -93, "RPBE": -87}, "(0 1 0)": {"PBEsol": 13, "r²SCAN": -7, "RPBE": 2}, "(1 0 0)": {"PBEsol": -84, "r²SCAN": -95, "RPBE": -84}}, "meV_per_%_of_strain_under_uniaxial_stress": {"[1 0 0]": {"PBEsol": -3, "r²SCAN": -2, "RPBE": 0}, "[0 1 0]": {"PBEsol": -63, "r²SCAN": -56, "RPBE": -53}, "[0 0 1]": {"PBEsol": 11, "r²SCAN": -3, "RPBE": 1}}}, "classical_rates_with_an_assumed_prefactor_of_1e13_per_s": {"at_400_°C": {"log10_of_hops_per_s": {"PBEsol": -8.3, "r²SCAN": -9.2, "RPBE": -6.4}, "factor_at_1_GPa_of_pressure": {"PBEsol": 0.51, "r²SCAN": 0.49, "RPBE": 0.47}, "range_of_the_methods_in_decades": 2.9}}}, "agreement_of_the_methods": "Each of the defect's volumes and slopes has 3 methods. Of the 8 that aren't close to zero, they differ on the sign of 2 (the biaxial slope for the barrier on (0 1 0) and the uniaxial slope for the barrier on [0 0 1]), and their range is a median 16% of the largest size.", "series_in_PBEsol": {"hydrostatic_pressure": {"volume_change_%": [-1.5, 0.0, 1.5], "pressure_GPa": [3.02, 0.0, -2.81], "lowest_form": {"mean_distance_from_Pt_to_its_8_nearest_Si_Å": [2.441, 2.453, 2.464], "mean_distance_from_an_empty_site_of_Co_to_its_neighbours_Å": [2.222, 2.243, 2.265]}, "saddle": {"mean_distance_from_Pt_to_its_8_nearest_Si_Å": [2.432, 2.443, 2.454], "mean_distance_from_an_empty_site_of_Co_to_its_neighbours_less_any_that_has_left_its_site_Å": [2.306, 2.324, 2.341]}, "barrier_eV": [2.952, 2.84, 2.727]}, "biaxial_strain_on_(0 0 1)_unless_another_is_named": {"strain_%": [-2.0, -1.0, 0.0, 1.0, 2.0], "stress_GPa": [-4.57, -2.27, 0.0, 2.28, 4.63], "volume_change_per_unit_strain": 0.78, "lowest_form": {"plane": ["(0 1 0)", "(0 1 0)", null, "(0 0 1)", "(0 0 1)"], "mean_distance_from_Pt_to_its_8_nearest_Si_Å": [2.444, 2.448, 2.453, 2.461, 2.469], "mean_distance_from_an_empty_site_of_Co_to_its_neighbours_Å": [2.215, 2.227, 2.243, 2.244, 2.25]}, "saddle": {"plane": ["(0 1 0)", "(0 1 0)", null, "(0 0 1)", "(0 0 1)"], "mean_distance_from_Pt_to_its_8_nearest_Si_Å": [2.431, 2.436, 2.443, 2.448, 2.454], "mean_distance_from_an_empty_site_of_Co_to_its_neighbours_less_any_that_has_left_its_site_Å": [2.301, 2.312, 2.324, 2.33, 2.337]}, "barrier_eV": [2.872, 2.844, 2.84, 2.767, 2.728]}, "uniaxial_stress_along_[1 0 0]_unless_another_is_named": {"strain_%": [-1.0, 0.0, 1.0], "stress_GPa": [-1.47, 0.0, 1.36], "volume_change_per_unit_strain": 0.24, "lowest_form": {"direction": ["[0 0 1]", null, "[1 0 0]"], "mean_distance_from_Pt_to_its_8_nearest_Si_Å": [2.452, 2.453, 2.455], "mean_distance_from_an_empty_site_of_Co_to_its_neighbours_Å": [2.233, 2.243, 2.243]}, "saddle": {"direction": ["[0 0 1]", null, "[0 1 0]"], "mean_distance_from_Pt_to_its_8_nearest_Si_Å": [2.44, 2.443, 2.444], "mean_distance_from_an_empty_site_of_Co_to_its_neighbours_less_any_that_has_left_its_site_Å": [2.319, 2.324, 2.325]}, "barrier_eV": [2.843, 2.84, 2.787]}}, "run_times": ["PBEsol relaxation and search for lower states of the perfect supercell, in the DFT code (96 atoms): 67 s on 16 vCPUs (AMD EPYC).", "PBEsol relaxation and search for lower states, in the DFT code (95 atoms): 271 s on 16 vCPUs (AMD EPYC).", "PBEsol relaxations and searches for lower states under strain of the perfect supercell, in the DFT code, 6 runs (96 atoms): 113 to 405 s each on 16 vCPUs (AMD EPYC).", "PBEsol relaxations and searches for lower states under strain, in the DFT code, 3 runs (95 atoms): 462 to 1,176 s each on 16 vCPUs (AMD EPYC, Intel Xeon).", "PBEsol saddle search, in the DFT code (95 atoms): 350 s on 16 vCPUs (Intel Xeon).", "PBEsol saddle search and search for lower states, in the DFT code, in which at least one calculation stopped for want of memory (95 atoms): 515 s on 16 vCPUs (AMD EPYC).", "PBEsol saddle search and search for lower states, in the DFT code (95 atoms): 586 s on 32 vCPUs (Intel Xeon).", "PBEsol saddle searches and searches for lower states under strain, in the DFT code, in which at least one calculation stopped for want of memory, 3 runs (95 atoms): 260 to 1,105 s each on 16 vCPUs (AMD EPYC, Intel Xeon).", "PBEsol saddle searches and searches for lower states under strain, in the DFT code, 3 runs (95 atoms): 854 to 1,325 s each on 32 vCPUs (AMD EPYC, Intel Xeon).", "r²SCAN relaxation and search for lower states of the perfect supercell, in the DFT code (96 atoms): 124 s on 16 vCPUs (AMD EPYC).", "r²SCAN relaxation and search for lower states, in the DFT code (95 atoms): 2,235 s on 16 vCPUs (Intel Xeon).", "r²SCAN saddle search and search for lower states, in the DFT code, in which at least one calculation stopped for want of memory (95 atoms): 746 s on 16 vCPUs (AMD EPYC).", "r²SCAN saddle search and search for lower states, in the DFT code (95 atoms): 1,725 s on 32 vCPUs (AMD EPYC).", "RPBE relaxation and search for lower states of the perfect supercell, in the DFT code (96 atoms): 47 s on 16 vCPUs (AMD EPYC).", "RPBE relaxation and search for lower states, in the DFT code (95 atoms): 542 s on 16 vCPUs (AMD EPYC).", "RPBE saddle search and search for lower states, in the DFT code, in which at least one calculation stopped for want of memory (95 atoms): 375 s on 16 vCPUs (AMD EPYC).", "RPBE saddle search and search for lower states, in the DFT code (95 atoms): 812 s on 32 vCPUs (AMD EPYC)."]}